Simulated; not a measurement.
{"formula": "InAl7N8", "space_group": "Cm", "property": "point defect", "of": {"defect": "Mg on In's site"}, "method": {"name": "HSE06 supercell at one k-point, with the atoms relaxed from where r²SCAN left them after a search in PBEsol, and corrected for its size, with r²SCAN's changes of energy in a larger supercell of 128 atoms", "program": "VASP 6.6.1, with our DFT code for the band gap and the permittivities, and pydefect 0.10.1 for the correction", "known_error": "Only two deep acceptors' levels were checked, which were 0.06 and 0.13 eV deeper than measured; it binds localised holes less deeply than our study in r²SCAN, by up to 2 eV in the widest gaps; those tests had no larger supercell and no relaxation in the hybrid."}, "notes": ["Charges from +1 to −1 were calculated, in a supercell of 64 atoms whose images lie 9.8 Å apart. There, at one mean-value k-point, away from Γ, VASP relaxed 14 defect structures with PBEsol, and then, with r²SCAN, the best at each charge that the defect held. A relaxation stops, often at its first step in the second functional, once it is predicted to gain under 4 meV more in the first or 8 meV in the second, and that gain is counted. One that runs out of steps may have up to 50 meV left. The size correction (after Kumagai and Oba) uses a static permittivity of 8.2 to 9.5 by axis.", "Only the nearest neighbours are listed, so longer bonds may be left out.", "The remaining notes are on the crystal's structure and ground state.", "The gap in r²SCAN is typically 20 to 30% too narrow, by our tests."], "caution": "Some of these results are doubtful; see the notes after them.", "structure": {"cell": {"a": 10.17, "b": 6.314, "c": 7.463, "beta": 132.77}, "sites": [["In", "2a", 0, 0, 0], ["Al", "2a", 0.0872, 0, 0.6678], ["Al", "2a", 0.5007, 0, 0.0077], ["Al", "2a", 0.5767, 0, 0.6676], ["Al", "4b", 0.2497, 0.2528, 0.5039], ["Al", "4b", 0.3372, 0.2498, 0.1753], ["N", "2a", 0.2086, 0, 0.0022], ["N", "2a", 0.277, 0, 0.6696], ["N", "2a", 0.6919, 0, 0.0059], ["N", "2a", 0.7505, 0, 0.6437], ["N", "4b", 0.0273, 0.2674, 0.1858], ["N", "4b", 0.4389, 0.2528, 0.5055]], "relaxed_in": "r²SCAN", "starting_structure": "an ordered model of a disordered alloy, made by putting other elements into a structure from the Materials Project or the Crystallography Open Database and relaxing it with the learned potential PET-OMat"}, "values": {"host_band_gap_eV": 4.55, "stable_charges": [0, -1], "further_charges_may_be_stable": true, "transition_levels": [{"charges": "0/-1", "above_valence_band_eV": 0.63, "below_conduction_band_eV": 3.92}], "capture_of_a_carrier": {"charge_before": 0, "captures": "electron", "zero_phonon_line_eV": 3.92, "relaxation_energy_eV": 0.65, "mean_phonon_energy_meV": 72, "huang_rhys_factor": 9.0, "classical_barrier_to_nonradiative_capture_eV": 4.13, "emission_peak_if_radiative_eV": 3.27, "emission_width_at_300_K_eV": 0.54}}, "ground_state": {"method": "r²SCAN", "program": "our DFT code", "energy_above_hull_meV_per_atom": 46, "magnetic_order": "none"}, "notes_on_the_results": {"notes": ["VASP then relaxed the perfect cell and three of the defect's structures in HSE06, on the same lattice. The perfect cell's atoms moved by up to 0.01 Å, which gained 0.01 eV, and the defect's structures were given the same moves beforehand. The valence-band top is the perfect cell's highest level, moved by r²SCAN's step from its k-point to the true top. The gap of 4.55 eV is HSE06's by our DFT code on r²SCAN's structure, plus the 0.02 eV by which relaxing widened it at the cell's k-point.", "With r²SCAN, VASP also relaxed the states that are stable or nearly so in a larger supercell, of 128 atoms whose images lie 12.0 Å apart, and corrected them likewise. That changed their energies by +0.05 eV at 0 and −0.01 eV at −1. HSE06 wasn't run in that cell, and its energies at those charges are given the same changes.", "As the Fermi level rises through the gap, the defect's charge goes from 0 to −1. (0/−1) lies 0.63 eV above the valence-band top and 3.92 eV below the conduction-band bottom. No positive state was found to be stable in the gap (but no starting structure put a second hole into the first one's distortion).", "Counting from the valence-band top, the study from r²SCAN's energies, in HSE06's gap of 4.53 eV on r²SCAN's structure, has (0/−1) at 0.96 eV. That study's energy at a charge of 0 isn't plain r²SCAN's, whose self-interaction tends to spread a carrier. The trapped hole's energy is taken from its orbital, as calculated in the same structure without that carrier.", "At a charge of −1, it has 4 N at 2.00 to 2.05 Å, where In had 4 N at 2.07 to 2.10 Å. At a charge of 0, with one unpaired electron and 57% of the atoms' spin on one N, it has 4 N at 1.99 to 2.13 Å, where In had 4 N at 2.07 to 2.10 Å.", "The defect's own relaxation in HSE06 gained 0.01 eV at +1, 0.01 eV at 0 and 0.00 eV at −1. With self-interaction taken out, the study in r²SCAN traps a hole 0.96 eV from the valence-band top, at a charge of 0. Methods can differ by half an eV or more on such a carrier, even on one structure.", "At a charge of 0 the defect can capture an electron from the conduction-band bottom, which frees 3.92 eV. The atoms then move, by 1.0 amu^½ Å in mass-weighted distance, and give 0.65 eV to phonons, so the emission peaks at 3.27 eV. Of that relaxation, 0.20 eV is the correction for the cell's size, mostly for the ions' polarisation beyond it. The motion and its forces are only those within the cell. By the forces that set off that motion, the phonons' mean energy is 72 meV, and so the Huang–Rhys factor is 9.0. That makes the band 0.51 eV wide at half its height in the cold, and 0.54 eV at 300 K. The two states' parabolas cross 4.1 eV up, which is the classical barrier to capture without light. Any error in HSE06's gap passes into these energies. Stiff modes rule the phonons' mean energy, so the Huang–Rhys factor is a lower bound. In our one test, HSE06 put the emission of C in GaN 0.6 eV too low.", "HSE06 often makes so wide a gap too narrow, by a few tenths of an eV or, in the widest, by over 2 eV, so levels may lie further from one edge or both than is given, and one just inside the true gap may be missed."]}, "run_times": {"this_property": ["Our DFT code, r²SCAN single point (16 atoms, 63 k-points): 10 s on 4 vCPUs (AMD EPYC).", "Our DFT code, HSE06 single point (16 atoms, 32 k-points): 27 s on 16 vCPUs (AMD EPYC).", "Our DFT code, r²SCAN single point with band energies (16 atoms, 108 k-points, bands at 4 k-points): 10 s on 4 vCPUs (AMD EPYC).", "Our DFT code, r²SCAN DFPT Γ-point phonons, permittivity and Born charges with their ground state (16 atoms, 63 k-points, 63-point k-mesh for the density and further k-points of its own for the field's response): 34 s on 16 vCPUs (Intel Xeon).", "pydefect, finite-size charge corrections, 22 runs: 2 to 4 s each on 4 vCPUs, summing to 54 s.", "Its runs, timed or not, include those on the perfect crystal, and the semilocal search for the defect's structures."]}}